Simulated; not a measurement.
{"formula": "BiCrO3", "space_group": "C2/c", "property": "dielectric response", "method": {"name": "r²SCAN+U (U = 1 eV on Cr) finite displacements for the vibrations and the Born charges, by forces and Berry phases, and HSE06 perturbation theory for the electronic permittivity, at 0 K, in its magnetic order", "program": "dft", "known_error": "In our tests of this method on magnetic insulators in which HSE06 gave a value, most of them with a U, the electronic permittivity was typically 5% from the measured one (12 crystals, whose mean errors reached 10%), and the static one typically 7% (15, many measured at room temperature, whose mean errors reached 21%)."}, "notes": ["The indices and the reflectance, at normal incidence, hold well below the gap and above the vibrations, and the polarisability is by Clausius and Mossotti's relation. A single permittivity is a mean over directions, and the single index and the reflectance follow from the mean electronic permittivity. The principal indices are listed lowest first, and the birefringence is their spread.", "Tensors have x along a and y in the plane of a and b, and a Born tensor is that of the atom at its site's listed position, with a row for each direction of the field. An element's sites are numbered in the structure's order.", "The listed frequencies are harmonic, at Γ and transverse, with each degenerate set given once. Stability away from Γ wasn't calculated.", "The values leave out spin–orbit coupling.", "The remaining notes are on the crystal's structure and ground state.", "The measured crystal that matches it was made under high pressure, and may be only metastable at normal pressure.", "In our tests on oxides, the gap in r²SCAN with a U missed measured ones by 0.5 eV on average, and was about as often too wide as too narrow.", "With spin–orbit coupling a gap in r²SCAN+U is usually too narrow, so it needn't be nearer the real one than the gap without.", "r²SCAN+U can choose the wrong magnetic order, or give one to a crystal that really has none."], "caution": "Some of these results are doubtful; see the notes after them.", "values": {"static_permittivity": 38.0, "electronic_permittivity": 6.07, "ionic_permittivity": 32.0, "refractive_index": 2.46, "principal_refractive_indices": [2.427, 2.469, 2.494], "birefringence": 0.067, "reflectance_below_the_gap": 0.179, "electronic_polarisability_Å3_per_formula_unit": 8.93, "static_permittivity_tensor": [[43.7, 0, 6.6], [0, 35.4, 0], [6.6, 0, 35.0]], "electronic_permittivity_tensor": [[6.14, 0, 0.06], [0, 5.89, 0], [0.06, 0, 6.18]], "born_charges_e": [{"site": "Bi", "mean": 4.62, "tensor": [[4.6, 0.48, 0.26], [0.47, 4.48, 0.02], [0.29, 0.11, 4.79]]}, {"site": "Cr1", "mean": 3.56, "tensor": [[3.18, 0.58, -0.16], [0.63, 3.64, -0.15], [-0.08, 0.09, 3.87]]}, {"site": "Cr2", "mean": 3.5, "tensor": [[3.83, 0, 0.25], [0, 3.3, 0], [0.06, 0, 3.37]]}, {"site": "O1", "mean": -2.68, "tensor": [[-2.93, 0.23, 0.18], [-0.03, -2.26, 0.21], [0.21, 0.37, -2.85]]}, {"site": "O2", "mean": -2.76, "tensor": [[-2.36, -0.34, -0.15], [-0.17, -2.75, -0.31], [-0.18, -0.13, -3.17]]}, {"site": "O3", "mean": -2.72, "tensor": [[-2.81, -0.06, -0.33], [-0.33, -2.94, -0.33], [-0.31, -0.45, -2.39]]}], "infrared_active_frequencies_cm-1": [72, 74, 87, 99, 108, 151, 219, 241, 244, 276, 290, 308, 322, 350, 351, 360, 364, 364, 378, 379, 394, 404, 468, 482, 504, 515, 535, 553, 566, 675], "permittivity_that_each_adds": [7.35, 2.51, 0.37, 6.42, 4.53, 3.2, 0.23, 0.06, 0.02, 0.02, 0.15, 0.02, 0.23, 0.84, 0.32, 0.05, 0.06, 0.24, 0.77, 1.39, 1.4, 0.04, 0.14, 0.69, 0.31, 0.02, 0.29, 0.11, 0.16, 0.0], "other_optical_frequencies_cm-1": [58, 66, 98, 101, 104, 107, 127, 189, 247, 276, 282, 283, 296, 348, 356, 369, 374, 404, 407, 432, 510, 527, 530, 551, 563, 672, 692], "highest_polar_longitudinal_frequency_cm-1": 677}, "structure": {"cell": {"a": 9.49, "b": 5.506, "c": 9.626, "beta": 108.71}, "sites": [["Bi", "8f", 0.1333, 0.2098, 0.6308], ["Cr", "4c", 0.25, 0.25, 0], ["Cr", "4e", 0, 0.2391, 0.25], ["O", "8f", 0.0861, 0.1968, 0.0863], ["O", "8f", 0.1449, 0.0238, 0.8419], ["O", "8f", 0.1543, 0.4718, 0.3668]], "relaxed_in": "r²SCAN+U (U = 1 eV on Cr)", "starting_structure": "a measured one from the Crystallography Open Database"}, "ground_state": {"method": "r²SCAN+U", "program": "dft", "energy_above_hull_meV_per_atom": 20, "magnetic_order": "antiferromagnetic"}, "notes_on_the_results": {"notes": ["Those differ slightly, which adds to the error of any difference between the runs, and can by itself fail a check.", "Perturbation theory here doesn't take r²SCAN with spin, so the electronic permittivity is HSE06's, on the same structure. The field's k-mesh was a little too coarse. So HSE06's response is corrected by half of the change that PBEsol+U shows from that mesh to a converged one, since HSE06's electronic permittivity changed by about that share in our tests. Uncorrected, the mean electronic permittivity is 5.98.", "Of the 32.0 that the ions add to the mean permittivity, 7.35 comes from the vibration at 72 cm⁻¹ (kinetic energy 80% Bi and 13% O), 6.42 from that at 99 cm⁻¹ (53% O, 25% Cr and 23% Bi) and 4.53 from that at 108 cm⁻¹ (45% O, 30% Bi and 24% Cr). The polar vibrations' mean frequency, weighted by what each adds and taken over inverse squares, is 100 cm⁻¹.", "The lowest optical vibration's kinetic energy is 81% Bi and 14% O, and the highest one's 100% O.", "The structure's symmetry forbids piezoelectricity.", "A comparison in PBEsol, with a U of 2.8 eV on Cr, on the crystal relaxed again, gave no result. One of its runs stopped before its end. That relaxation, and any run in PBEsol with phonons or Berry phases, count in this record's times, but not in its values.", "The remaining notes are on the crystal's structure and ground state.", "The ground state's band edges weren't searched for again with spin–orbit coupling, so its gap with that may be too wide."]}, "run_times": {"this_property": ["r²SCAN+U finite-difference Γ-point phonons with their ground state (40 atoms, 32 k-points, spin-polarised): 15 min on 16 vCPUs (AMD EPYC).", "r²SCAN+U single point with Berry-phase polarisation, 31 runs (40 atoms, 54 k-points, spin-polarised): 24 to 81 s each on 16 vCPUs (AMD EPYC), summing to 35 min.", "HSE06 single point (40 atoms, 12 k-points, spin-polarised): 83 s on 16 vCPUs (AMD EPYC).", "HSE06 DFPT permittivity and Born charges with their ground state (40 atoms, 12 k-points, spin-polarised): 68 min on 32 vCPUs (AMD EPYC).", "PBEsol+U single point, 2 runs (40 atoms, spin-polarised): 20 s (24 k-points) and 28 s (80 k-points) on 16 vCPUs (AMD EPYC).", "PBEsol+U single point (40 atoms, 80 k-points, spin-polarised): 22 s on 16 vCPUs (AMD EPYC).", "PBEsol+U single point with band energies, 3 runs (40 atoms, 80 k-points, spin-polarised): from 31 s (bands at 10 k-points) to 69 s (bands at 73 k-points) on 16 vCPUs (AMD EPYC), summing to 2.3 min.", "PBEsol+U DFPT permittivity and Born charges with their ground state (40 atoms, 12 k-points, spin-polarised): 5.6 min on 16 vCPUs (AMD EPYC).", "PBEsol+U DFPT permittivity and Born charges with their ground state (40 atoms, 32 k-points, further k-points of its own for the field's response, spin-polarised): 3.3 min on 16 vCPUs (AMD EPYC).", "PBEsol+U relaxation (40 atoms, 24 k-points, spin-polarised, 6 steps): 22 s on 16 vCPUs (AMD EPYC).", "PBEsol+U single point with band energies, 2 runs (40 atoms, 80 k-points, spin-polarised): 45 s (bands at 24 k-points) and 71 s (bands at 73 k-points) on 16 vCPUs (AMD EPYC).", "PBEsol+U DFPT Γ-point phonons, permittivity and Born charges with their ground state, unfinished (40 atoms, 32 k-points, spin-polarised): 97 min on 16 vCPUs (AMD EPYC).", "Together these used 80 vCPU-hours."]}}